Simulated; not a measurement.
{"formula": "TiPdCuSn", "space_group": "F-43m", "property": "orbital make-up of the electronic states", "method": {"name": "r²SCAN, with Löwdin's projections of the states", "program": "our DFT code", "known_error": "In our tests on 61 crystals, our DFT code and VASP agreed within 0.05 eV on a centre and 1 point on a share nine times in ten, but another choice of orbitals often changes a share by 10 to 60% of itself, and typically moves a centre by 0.1 eV, or by 0.3 for an early metal's d and 0.7 for a metal's p."}, "notes": ["Our DFT code projects the states on free atoms' orbitals, made orthogonal by Löwdin's method, and our own script averages over energy, so counts and shares are approximate.", "A shell's centre is the mean energy of the middle 80% of its filled states, over all its element's atoms, and its marks are the means around their 10% and 90% points. Its count includes its share of the bonds, so a formally empty shell has one too.", "Energies are from the Fermi level, and states are counted down to −12 eV, or −17 for Ti 3d, Sn 5s and Sn 5p. A shell may have gaps between its marks, so its centre is a mean and needn't be a level. Weight in a distant band can pull a mark far out, and the centre too.", "Densities of states are of both spins, and are converged to about 5%, except beside narrow peaks and in dips. Those at the Fermi level are averaged over about 0.1 eV, so beside a steep edge they take in its tail.", "The rest of the states lies in shells that aren't named, such as most elements' outer s, or in no orbital, as between the atoms. Most metals' empty p shells aren't projected on, so their neighbours' counts and shares take in part of that weight.", "These states are calculated without spin–orbit coupling, which would split Sn 5p."], "values": {"filled_shells": {"Ti 3d": {"electrons_per_atom": 2.9, "centre_eV": -2.3, "lower_mark_eV": -5.4, "upper_mark_eV": -0.4}, "Pd 4d": {"electrons_per_atom": 9.3, "centre_eV": -4.25, "lower_mark_eV": -5.7, "upper_mark_eV": -2.5}, "Cu 3d": {"electrons_per_atom": 9.7, "centre_eV": -3.84, "lower_mark_eV": -4.8, "upper_mark_eV": -2.8}, "Sn 5s": {"electrons_per_atom": 1.4, "centre_eV": -8.98, "lower_mark_eV": -10.4, "upper_mark_eV": -3.6}, "Sn 5p": {"electrons_per_atom": 3.3, "centre_eV": -4.19, "lower_mark_eV": -6.6, "upper_mark_eV": -1.3}}, "states_at_the_fermi_level_per_eV_per_atom": 0.48, "mean_states_per_eV_per_atom_in_ranges_from_the_fermi_level": {"−1.5 to 0 eV": 0.42, "−0.3 to 0 eV": 0.37, "0 to 0.3 eV": 0.65, "0 to 1.5 eV": 1.13}, "shares_at_the_fermi_level_percent": {"Ti 3d": 65, "Pd 4d": 11, "Sn 5p": 9, "Cu 3d": 3, "Sn 5s": 1, "the rest": 11}, "states_at_the_fermi_level_per_eV_per_atom_of_its_element": {"Ti 3d": 1.26, "Pd 4d": 0.21, "Cu 3d": 0.052, "Sn 5s": 0.019, "Sn 5p": 0.17}}, "structure": {"cell": {"a": 6.33}, "sites": [["Ti", "4a", 0, 0, 0], ["Pd", "4c", 0.25, 0.25, 0.25], ["Cu", "4d", 0.75, 0.75, 0.75], ["Sn", "4b", 0.5, 0.5, 0.5]], "relaxed_in": "r²SCAN", "starting_structure": "a calculated one from the Open Quantum Materials Database"}, "ground_state": {"method": "r²SCAN", "program": "our DFT code", "energy_above_hull_meV_per_atom": 116, "magnetic_order": "none"}, "notes_on_the_results": {"notes": ["Within 1.5 eV of the Fermi level the density of states, per eV and atom and averaged over about 0.1 eV, is highest (2.42) at +0.60 eV. It stays above half of that from +0.38 to +0.78 eV. Within 1.5 eV of the Fermi level it is lowest (0.24) at −0.50 eV."]}, "run_times": {"this_property": ["Our DFT code, r²SCAN single point with density of states (4 atoms, 10×10×10 k-mesh, 18×18×18 k-mesh for the density of states): 22 s on 4 vCPUs (AMD EPYC)."]}}